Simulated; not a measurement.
{"formula": "PtIn6Ge2O9", "space_group": "Fm-3m", "property": "point defect", "of": {"defect": "O vacancy", "site": ["O", "4b", 0.5, 0.5, 0.5]}, "method": {"name": "DD-RSH-CAM supercell at one k-point, with the atoms held where r²SCAN left them after a search in PBEsol, and corrected for its size", "program": "VASP 6.6.1, with our DFT code for the band gap and the permittivities, and pydefect 0.10.1 for the correction", "known_error": "Seven anion vacancies' levels were 0.2 eV from measured ones on average."}, "notes": ["The remaining notes are on the crystal's structure and ground state.", "The gap of an oxide of Zn, Cd, In or tetravalent Sn in r²SCAN is often half the real one."], "caution": "Some of these results are doubtful; see the notes after them.", "structure": {"cell": {"a": 10.1}, "sites": [["Pt", "4a", 0, 0, 0], ["In", "24e", 0.2615, 0, 0], ["Ge", "8c", 0.25, 0.25, 0.25], ["O", "4b", 0.5, 0.5, 0.5], ["O", "32f", 0.3504, 0.3504, 0.3504]], "relaxed_in": "r²SCAN", "starting_structure": "a measured one from the Crystallography Open Database"}, "values": {"host_band_gap_eV": 2.84, "stable_charges": [2, 1, 0], "further_charges_may_be_stable": true, "transition_levels": [{"charges": "+2/+1", "above_valence_band_eV": 1.74, "below_conduction_band_eV": 1.09}, {"charges": "+1/0", "above_valence_band_eV": 2.06, "below_conduction_band_eV": 0.78}]}, "ground_state": {"method": "r²SCAN", "program": "our DFT code", "energy_above_hull_meV_per_atom": 0, "magnetic_order": "none"}, "notes_on_the_results": {"notes": ["Charges from +2 to 0 were calculated, in a supercell of 72 atoms whose images lie 10.1 Å apart. There, at one mean-value k-point, away from Γ, VASP relaxed six defect structures with PBEsol, and then, with r²SCAN, the best at each charge that the defect held. A relaxation stops, often at its first step in the second functional, once it is predicted to gain under 4 meV more in the first or 8 meV in the second, and that gain is counted. One that runs out of steps may have up to 50 meV left. The size correction (after Kumagai and Oba) uses a static permittivity of 18.4. Of two sites it is on the one that is lowest at a charge of +2, by 1.87 eV in PBEsol. Its other charges were started only there, and on another site its levels may differ.", "VASP then ran DD-RSH-CAM on three of the defect's structures and on the perfect cell, with the atoms held. Those are the states that were stable in r²SCAN or might become so, and the hybrid hasn't tested any other charge. The valence-band top is the perfect cell's highest level, moved by r²SCAN's step from its k-point to the true top, and the gap of 2.8 eV is DD-RSH-CAM's by our DFT code. These values leave out spin–orbit coupling, which narrows the ground state's gap by 0.09 eV. DD-RSH-CAM's share of exact exchange falls from 100% at short range to 16% at long range, which is the inverse of the crystal's electronic permittivity, and is half way between at 0.4 Å. Where a band edge is made of d levels whose shell isn't full, DD-RSH-CAM's gap can be far too wide: by 1 to 3 eV in the monoxides from MnO to NiO (Liu et al., 2020, J. Phys.: Condens. Matter 32, 015502). In our tests it is 0.7 eV too wide in TiO₂, whose shell is empty, and in LiCoO₂, whose cobalt has no moment, it is 6.5 eV where HSE06 gives 4.2.", "As the Fermi level rises through the gap, the defect's charge goes from +2 to +1, then 0. (+2/+1) lies 1.74 eV above the valence-band top and 1.09 eV below the conduction-band bottom. (+1/0) lies 2.06 eV above the valence-band top and 0.78 eV below the conduction-band bottom. No negative state was found to be stable in the gap.", "Counting from the valence-band top, the study from r²SCAN's energies, in HSE06's gap of 2.5 eV, has (+2/+1) at 1.67 eV; (+1/0) at 1.98 eV. That puts (+2/+1) 0.88 eV and (+1/0) 0.57 eV below HSE06's conduction-band bottom.", "At a charge of +2, its 6 nearest In (at first 2.41 Å away) move about 0.1 Å outwards, and its 8 nearest O (at first 2.62 Å away) move about 0.15 Å inwards. At a charge of +1, with one unpaired electron, its 6 nearest In (at first 2.41 Å away) move about 0.1 Å outwards, and its 8 nearest O (at first 2.62 Å away) move about 0.1 Å inwards. At a charge of 0, its 6 nearest In (at first 2.41 Å away) move about 0.05 Å outwards, and its 8 nearest O (at first 2.62 Å away) move about 0.05 Å inwards.", "No run was made at a negative charge, since the search stops where PBEsol shows no level of the defect's own for more electrons, so such a state isn't ruled out."]}, "run_times": {"this_property": ["Our DFT code, r²SCAN DFPT permittivity and Born charges with their ground state (18 atoms, 4×4×4 k-mesh, further k-points of its own for the field's response): 20 s on 16 vCPUs (AMD EPYC).", "Our DFT code, RPA@r²SCAN dielectric matrix at one q-point with its ground state (18 atoms, 4 k-points, 1,074 empty bands, 150 eV screening cutoff): 24 s on 16 vCPUs (AMD EPYC).", "Our DFT code, DD-RSH-CAM single point (18 atoms, 4×4×4 k-mesh): 41 s on 16 vCPUs (AMD EPYC).", "Our DFT code, DD-RSH-CAM's screened stand-in single point with band energies (18 atoms, 4×4×4 k-mesh, bands at 1 k-point): 53 s on 16 vCPUs (AMD EPYC).", "Our DFT code, r²SCAN single point (18 atoms, 4×4×4 k-mesh): 7 s on 4 vCPUs (AMD EPYC 9R45).", "Our DFT code, HSE06 single point with band energies (18 atoms, 4×4×4 k-mesh, bands at 1 k-point): 59 s on 16 vCPUs (AMD EPYC).", "Our DFT code, r²SCAN single point with band energies (18 atoms, 4×4×4 k-mesh, bands at 4 k-points): 13 s on 4 vCPUs (Intel Xeon Platinum 8259CL).", "Our DFT code, r²SCAN DFPT Γ-point phonons, permittivity and Born charges with their ground state (18 atoms, 4×4×4 k-mesh, further k-points of its own for the field's response): 40 s on 16 vCPUs (AMD EPYC).", "pydefect, finite-size charge corrections, 8 runs: 2 to 4 s each on 4 vCPUs (AMD EPYC), summing to 23 s.", "Its runs, timed or not, include those on the perfect crystal, and the semilocal search for the defect's structures."]}}